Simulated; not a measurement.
{"formula": "La2Cu2O2TeS", "space_group": "P4mm", "property": "point defect", "of": {"defect": "interstitial H"}, "method": {"name": "r²SCAN supercell at one k-point, searched from several starting structures in PBEsol, corrected for its size, and set against HSE06's band edges", "program": "VASP 6.6.1, with our DFT code for the band edges and the permittivity, and pydefect 0.10.1 for the correction", "known_error": "Hydrogen's levels were 0.07 eV from measured ones on average in eight semiconductors; formation energies were 0.5 eV off for Schottky and Frenkel pairs, nearly all in halides, and a like calculation of neutral oxygen vacancies was 0.8 eV off."}, "notes": ["Charges from +1 to −1 were calculated, in a supercell of 64 atoms whose images lie 11.5 Å apart. There, at one mean-value k-point, away from Γ, VASP relaxed 13 defect structures with PBEsol, and then, with r²SCAN, the best at each charge that the defect held. A relaxation stops, often at its first step in the second functional, once it is predicted to gain under 4 meV more in the first or 8 meV in the second, and that gain is counted. One that runs out of steps may have up to 50 meV left. The size correction (after Kumagai and Oba) uses a static permittivity of 17 to 23 by axis.", "H₂ is taken as no richer than at 1000 K and 1 bar, and all else is at 0 K. Steam and hydrogen's other gaseous compounds are counted only as solids at 0 K, so in a crystal that hydrogen reduces easily the true formation energy is higher.", "Only its likeliest places were calculated, so a lower one may have been missed. Only the nearest neighbours are listed, so longer bonds may be left out.", "The remaining notes are on the crystal's structure and ground state.", "r²SCAN puts Cu's and Ag's filled d levels too high, so such a compound's gap is typically 0.6 to 1.1 eV too narrow, and can close.", "With spin–orbit coupling a gap in r²SCAN is usually too narrow, so it needn't be nearer the real one than the gap without."], "caution": "Some of these results are doubtful; see the notes after them.", "structure": {"cell": {"a": 4.075, "c": 9.011}, "sites": [["La", "1a", 0, 0, 0], ["La", "1b", 0.5, 0.5, 0.2725], ["Cu", "2c", 0.5, 0, 0.6798], ["O", "2c", 0.5, 0, 0.1371], ["Te", "1a", 0, 0, 0.488], ["S", "1b", 0.5, 0.5, 0.8194]], "relaxed_in": "r²SCAN", "starting_structure": "a calculated one from the Open Quantum Materials Database"}, "values": {"host_band_gap_eV": 2.3, "stable_charges": [1, -1], "transition_levels": [{"charges": "+1/-1", "above_valence_band_eV": 0.72, "below_conduction_band_eV": 1.58}], "formation_energy_with_fermi_level_at_valence_band_top_eV": {"+1": 1.13, "-1": 2.58}, "formation_energy_with_fermi_level_in_mid_gap_eV": 1.43, "growth_for_these_energies": {"favours_the_defect": "most", "chemical_potentials_from_elements_at_0_K_eV": {"H": -0.71}, "in_equilibrium_with": ["H₂ gas at 1000 K and 1 bar"]}}, "ground_state": {"method": "r²SCAN", "program": "our DFT code", "energy_above_hull_meV_per_atom": 25, "magnetic_order": "none"}, "notes_on_the_results": {"notes": ["Aligned by the mean electrostatic potential, HSE06's valence-band top lies 0.49 eV below r²SCAN's, and its conduction-band bottom 0.20 eV above r²SCAN's, whose gap is 1.62 eV with the supercell's settings. These values leave out spin–orbit coupling, which narrows the ground state's gap by 0.13 eV. Unless it is said below, a deep level stays put while those edges move, so its depth changes by that edge's shift.", "The level (+1/−1) takes more than one electron at once (negative U), and there the charge 0 lies 0.41 eV higher with its hole self-trapped (and its self-interaction taken out).", "At a charge of +1, it has 1 S at 1.36 Å, and 4 Cu atoms have moved 0.6 to 0.8 Å away from it. At a charge of −1, it has 1 Cu at 1.60 Å and 2 La at 2.41 Å.", "The following capture's numbers are only for information, and aren't settled, since one of its two states is never stable. At a charge of 0 the defect can capture an electron from the conduction-band bottom, which frees 1.99 eV. The atoms then move, by 2.9 amu^½ Å in mass-weighted distance, and give 0.36 eV to phonons, so the emission peaks at 1.63 eV. Of that relaxation, 0.14 eV is the correction for the cell's size, mostly for the ions' polarisation beyond it. The motion and its forces are only those within the cell. By the forces that set off that motion, the phonons' mean energy is 59 meV, and so the Huang–Rhys factor is 6.2. That makes the band 0.34 eV wide at half its height in the cold, and 0.38 eV at 300 K. The two states' parabolas cross 1.8 eV up, which is the classical barrier to capture without light. Any error in HSE06's gap passes into these energies. This capture is at the level (0/−1), 0.31 eV above the valence-band top and 1.99 eV below the conduction-band bottom. That isn't among the levels above, since the state at a charge of 0 misses being stable by 0.41 eV where it comes nearest. In that state the hole traps itself. 36% of its orbital is on one Cu, with 10% on one S, 8% on another Cu and 8% on one H nearby. The first Cu's bond to H, of 1.60 Å, shortens by 0.06 Å, its bond to S, of 2.31 Å, shortens by 0.03 Å, and its 2 bonds to Te, of 2.64 Å, shorten by 0.02 Å.", "Much of the conduction-band bottom lies on La, whose 4f levels r²SCAN misplaces, so the defect's levels are less sure than usual.", "With the Fermi level at the valence-band top, the formation energy is 2.27 eV at a charge of 0. By these runs that charge is never stable."]}, "run_times": {"this_property": ["Our DFT code, r²SCAN single point (8 atoms, 64 k-points): 10 s on 4 vCPUs (AMD EPYC).", "Our DFT code, HSE06 single point with band energies (8 atoms, 64 k-points, bands at 1 k-point): 45 s on 16 vCPUs (AMD EPYC).", "Our DFT code, r²SCAN single point with band energies (8 atoms, 128 k-points, bands at 4 k-points): 12 s on 4 vCPUs (AMD EPYC).", "Our DFT code, r²SCAN DFPT Γ-point phonons, permittivity and Born charges with their ground state (8 atoms, 100 k-points, 324-point k-mesh for the density and further k-points of its own for the field's response): 37 s on 16 vCPUs (AMD EPYC).", "pydefect, finite-size charge corrections, 16 runs: 2 to 5 s each on 4 vCPUs, summing to 40 s.", "Its runs, timed or not, include those on the perfect crystal, and any on an element, but not those behind its hull of competing phases."]}}